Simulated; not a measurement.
{"formula": "Ni2VSn", "space_group": "C2/m", "property": "magnetocrystalline anisotropy and orbital moments", "method": {"name": "r²SCAN with spin–orbit coupling, in the projected form, by second variation, summed by tetrahedra", "program": "dft", "known_error": "On 20 ferromagnetic metals in our tests, given their measured structures and orders, it had the measured easy direction for 16 and the anisotropy constant within a factor of two for 10, but another order can reverse its sign. r²SCAN has no unique form for spins that can tilt. On 60 random magnets with small cells, in the DFT code but with smearing, older PAW data and coarser k-meshes, the spin–orbit part in its multicollinear form, which we trust less, differed from the projected form's by a median of 21%, and had the other sign for 6. In the projected form, second variation came within 10% of self-consistent runs for 56 of the 58 of those that had both."}, "notes": ["In the calculated order, spins are parallel out to 4.15 Å, and opposed in all of the V–V pairs at 4.17 Å and in 3/4 at 4.31 Å. The real crystal's pattern can be another.", "An element's sites are numbered as they come in the structure.", "The remaining notes are on the crystal's structure and ground state.", "r²SCAN can give a metal moments that are too large, or that the real one lacks, and can choose the wrong order."], "caution": "Some of these results are doubtful; see the notes after them.", "structure": {"cell": {"a": 7.55, "b": 4.149, "c": 7.574, "beta": 113.27}, "sites": [["Ni", "4i", 0.1224, 0, 0.3716], ["Ni", "4i", 0.3746, 0, 0.1251], ["V", "4i", 0.2513, 0, 0.7503], ["Sn", "2a", 0, 0, 0], ["Sn", "2d", 0, 0.5, 0.5]], "relaxed_in": "r²SCAN", "starting_structure": "a measured one from the Crystallography Open Database"}, "values": {"anisotropy_constant_MJ_per_m3": 0.01, "anisotropy_energy_meV_per_magnetic_atom": 0.0035, "easy_axis": "b", "hard_axis": "[1 0 0.62]", "direction_is_clear_of_the_k_point_error": false, "orbital_moments_μB": {"spins along b": {"Ni1": 0.005, "V": -0.004}, "spins along [−0.31 0 1]": {"Ni1": 0.003, "V": 0.002}}}, "ground_state": {"method": "r²SCAN", "program": "dft", "energy_above_hull_meV_per_atom": 84, "magnetic_order": "antiferromagnetic"}, "notes_on_the_results": {"notes": ["Spin–orbit coupling is added to the collinear state by second variation. In r²SCAN the spin moments within atomic spheres are Ni1 ±0.07, V ±1.60 μB.", "The easiest direction comes out as b. Spins along [−0.31 0 1] cost 0.0035 meV per magnetic atom more, and along [1 0 0.62], the hardest, 0.0395. The barrier between the first two is K = 0.0101 MJ/m³, to within about 0.0055 from the k-points and how they are summed. K is too near its error, so which direction is easier isn't settled.", "In meV per magnetic atom, the energy along [−0.31 0 1] less that along b is made of +0.0005 from spin–orbit coupling in second variation with smearing, −0.0031 from removing the smearing and +0.0061 from the dipolar fields between the atoms (without a sample's shape). Half the change in each element's spin–orbit energy is Ni +0.0063, V +0.0339, Sn −0.0388. That splits what two elements cause together equally between them, and would add up to the first part if second order were exact. The shares leave out what removing the smearing adds, so they are at best a rough guide to which element causes the anisotropy.", "Orbital moments are means over a site's atoms, projected on orthogonalised (Löwdin) atomic orbitals, in second variation, and positive where parallel to the atom's spin.", "The elements' parts nearly cancel, so second variation may be far off a self-consistent result.", "The dipolar part is summed over the spin density of the run without spin–orbit coupling. It leaves out each atom's field on itself, taking an atom to be all the points that lie nearest to it. With touching spheres as the atoms, it would be +0.0063 meV per magnetic atom, in place of +0.0061.", "In its projected form, r²SCAN sees the spin density only along the direction that is being tested, so a tilt of the spins away from that direction has no exchange field.", "The finest k-mesh has 1,800 points. The directions' energies are summed on it by tetrahedra, which have no smearing but converge more slowly with the k-mesh. The density, the spin and orbital moments and the elements' shares have a Gaussian smearing of 0.1 eV. The PAW data and the cutoff, of 528 eV, are the defaults of the DFT code.", "The anisotropy is for 0 K, and includes the dipolar energy. We haven't tested the orbital moments against measurements. The anisotropy belongs to the distorted crystal, and can be quite different in space group Fm-3m, with which the relaxation began.", "The remaining notes are on the crystal's structure and ground state.", "The crystal's structure is within 0.1 Å of space group I4/mmm.", "The crystal's relaxation began in space group Fm-3m with 4 atoms in the primitive cell, and didn't keep that symmetry."]}, "run_times": {"this_property": ["r²SCAN single point (16 atoms, 225 k-points, spin-polarised): 2.4 min on 8 vCPUs (Intel Xeon).", "NumPy and SciPy, dipolar sum over the spin density: 7 s on 8 vCPUs (Intel Xeon).", "r²SCAN single point with force-theorem magnetic anisotropy, continued from the converged state (16 atoms, 225 k-points, 1,800-point k-mesh for the non-self-consistent bands, spin-polarised): 12 min on 8 vCPUs (Intel Xeon).", "Together these used 2.0 vCPU-hours."]}}